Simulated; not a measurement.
{"formula": "LaCo2Sn2", "space_group": "P4/nmm", "property": "plasma frequency and Fermi velocity", "method": {"name": "r²SCAN", "program": "The DFT code and BoltzTraP2 26.3.1", "known_error": "In our tests on 28 metals, its plasma frequencies missed the measured ones by 13% in the median and were mostly too high, most of all in the magnets Fe and FeSn, at 1.7 and 2.6 times the measured."}, "notes": ["BoltzTraP2 interpolated the bands from 7518 irreducible k-points. The sums over the Fermi surface are at 300 K, without spin–orbit coupling, averaged over magnetic domains. The plasma frequency is Drude's, unscreened. All electrons are taken to have one mean free path λ, which isn't calculated. Correlations that make electrons heavier are left out.", "These are the figures of the magnetic order that is given, and can change much with that order.", "The remaining notes are on the crystal's structure and ground state.", "r²SCAN puts the magnetic metals Cr, Fe and Co too low in energy beside many of their compounds, so one that has been made can seem unstable, most of all where that element is among its competing phases.", "r²SCAN can give a metal moments that are too large, or that the real one lacks, and can choose the wrong order."], "caution": "The crystal's structure or ground state is in some doubt; see the notes after the results.", "structure": {"origin_choice": 2, "cell": {"a": 4.522, "c": 10.378}, "sites": [["La", "2c", 0.25, 0.25, 0.2363], ["Co", "2a", 0.75, 0.25, 0], ["Co", "2c", 0.25, 0.25, 0.6267], ["Sn", "2b", 0.75, 0.25, 0.5], ["Sn", "2c", 0.25, 0.25, 0.8754]], "relaxed_in": "r²SCAN", "starting_structure": "a calculated one from the Alexandria database"}, "values": {"plasma_frequency_eV": 2.06, "rms_fermi_velocity_1e5_m_per_s": 2.39, "resistivity_times_mean_free_path_1e-16_ohm_m2": 31.8, "lowest_plasma_frequency_eV": 1.82, "highest_plasma_frequency_eV": 2.17, "resistivity_times_mean_free_path_along_best_axis_1e-16_ohm_m2": 28.4, "resistivity_times_mean_free_path_along_worst_axis_1e-16_ohm_m2": 42.1}, "ground_state": {"method": "r²SCAN", "program": "dft", "energy_above_hull_meV_per_atom": 143, "magnetic_order": "antiferromagnetic"}, "notes_on_the_results": {"notes": ["The plasma frequency is 2.17 eV in the ab plane and 1.82 along c, with a root mean square of 2.06. On their own k-mesh, these sums have 0.60 states per eV and atom at the Fermi level.", "The resistivity times λ is 28.4 × 10⁻¹⁶ Ω m² in the ab plane and 42.1 along c, with a harmonic mean of 31.8.", "The remaining notes are on the crystal's structure and ground state.", "Another structure of this formula, one built by analogy with a form of LaCo₂Ge₂, in space group I4/mmm, lies 13 meV per atom below the crystal.", "In its magnetic order, a distortion strains the crystal by up to 0.8% and shifts atoms by up to 0.02 Å, which is averaged out in the structure that is given."]}, "run_times": {"this_property": ["r²SCAN single point with band energies, 40 runs (20 atoms, 216 k-points, spin-polarised): from 88 s (bands at 375 k-points) to 8.2 min (bands at 320 k-points) on 16 vCPUs, summing to 2.4 h.", "BoltzTraP2, band interpolation and Boltzmann transport, 5 runs (20 atoms): from 3 s (20 bands, 63 irreducible k-points) to 36 s (22 bands, 2,715 irreducible k-points) on 4 vCPUs (AMD EPYC), summing to 54 s.", "BoltzTraP2, band interpolation and Boltzmann transport (20 atoms, 22 bands, 7,518 irreducible k-points): 2.9 min on 32 vCPUs (AMD EPYC).", "Together these used 40 vCPU-hours."]}}